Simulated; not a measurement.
{"material": "amorphous SiO₂/largely crystalline HfO₂ with an oxide layer of 50% Mg and 50% Sc", "family": "dipole layers between amorphous silica and largely crystalline hafnia", "design": {"dopant": "Sc", "codopant": "Mg", "share": 50}, "added_cations_1e14_per_cm2": {"Mg": 3.63, "Sc": 3.63}, "method": "Learned potentials made this structure. NEP89 quenched the two films, and PET-MAD relaxed them, and then, with every mass set to 25 u, melted the middle of the stack at 5000 K, held it at 3200 K for 4.5 ps, cooled it to 1400 K in 9 ps and then to 100 K, and relaxed it. r²SCAN at 500 eV (PAW, Γ point, dipole correction) then relaxed it for up to 12 steps, towards 0.12 eV/Å. Atoms tagged 0 stayed where the potentials put them, and those tagged 2 moved as one body. The undoped stacks' and crystalline oxides' values were calculated beforehand in the DFT code, with the same PAW files. A threshold shift is the vacuum step of a blank, which is the same stack with a layer of HfO₂, less this stack's.", "check_against_measurements": "This method missed its check: for six elements, differences between mean shifts were 0.32 V off, where 0.25 was allowed and predicting no change gives 0.44. That supports a large change's direction, and not its size. The other quantities are unchecked. Measured with Sc alone, in other stacks: −0.05 V for a whole film of its oxide, with fixed charge taken out (Adachi et al., ECS Transactions 11(4), 157, 2007).", "limits": "There is no silicon channel, gate metal or fixed charge, and the layer was put at the interface by hand. The potentials have no explicit long-range electrostatics. PET-MAD's energies favour large dipoles more than r²SCAN's do, so it probably exaggerates differences between layers. The slab's free faces can set its gap. The melt's height is fixed by an assumed volume for each oxide, which the added thickness mostly repeats.", "note": "This is one small glass. Its step scatters from glass to glass by 0.6 to 1.2 V, depending on the layer, so only the mean of many is a prediction. A state's shares are as the DFT code divides it among the atoms, and another division would give other shares.", "zero_of_the_shifts": "The blank only adds HfO₂ to HfO₂, which should shift nothing, yet its vacuum step lies 0.26 ± 0.05 V from that of the stack with no layer, for an unknown cause. So the zero of these shifts is unsure by about that much, and those from the blank were mostly more negative than the measured ones.", "threshold_shift_of_all_cells_V": {"mean": -0.277, "standard_error": 0.072, "cells": 128, "mean_from_the_stack_with_no_layer": -0.012}, "r2SCAN": {"vacuum_step_hafnia_less_silica_eV": -1.57, "slab_gap_eV": 3.797, "highest_filled_state_shares": {"O": 0.94, "Si": 0.04, "Hf": 0.0, "Mg": 0.02, "Sc": 0.0}, "lowest_empty_state_shares": {"O": 0.5, "Si": 0.01, "Hf": 0.3, "Mg": 0.04, "Sc": 0.14}, "threshold_shift_V": -0.12, "largest_force_left_eV_per_angstrom": 0.084, "dopants": {"Mg": {"effective_coordination_number": 3.72, "oxygen_bond_angstrom": 1.976, "share_of_its_oxygens_on_Si": 0.56, "share_of_its_oxygens_on_Hf": 0.44}, "Sc": {"effective_coordination_number": 4.28, "oxygen_bond_angstrom": 2.052, "share_of_its_oxygens_on_Si": 0.47, "share_of_its_oxygens_on_Hf": 0.59}}, "Si_O_Si_bridges": 42, "oxygens_on_one_Si": 12, "O_O_bonds": 0}, "structure_from_the_learned_potentials": {"cell_angstrom": [10.5, 10.5, 28.0], "elements": "O O O O O O O O O Si O O Si Si O Si Si Si O O O O O O O Si O O O O O Si O O O O O O O O O O Si Si Si O Si O O O Si O O O Si Si O O Si Si Si O Si O Si Si O O Si O Si Si O Hf O O O O O O O Hf Hf O O O Hf Hf O Hf O O O Hf Hf O Hf O O O Hf O O O O O O Hf O O O O Hf O O Hf O Hf Hf O O O O Hf O Hf O O O O O Hf O Hf Hf O Hf Hf O Hf O Hf O O O O O O Mg Mg Sc O Mg Sc O Sc O O O Sc O Mg", "tags": "100100010010101110101101110110001101111000110010000000101110111110110000222121121221112121122211111112121211212221111122122112111222221221222122111111111111111111", "positions_angstrom": [[4.427, 3.015, 8.185], [7.977, 2.748, 6.693], [0.426, 9.484, 7.275], [0.057, 6.154, 11.874], [2.584, 2.646, 5.566], [4.185, 0.449, 6.027], [9.515, 9.741, 5.089], [1.353, 5.705, 9.575], [2.039, 4.202, 7.592], [7.746, 1.691, 7.889], [1.92, 3.581, 12.505], [6.371, 1.012, 7.432], [3.322, 1.95, 8.795], [0.568, 9.525, 5.649], [4.107, 9.316, 18.639], [5.075, 4.303, 8.98], [4.416, 4.703, 14.605], [9.56, 9.828, 8.063], [6.789, 10.123, 9.866], [1.297, 8.131, 5.152], [8.92, 5.748, 9.981], [4.249, 0.787, 9.455], [8.597, 4.931, 5.452], [1.256, 1.282, 11.46], [7.641, 2.251, 9.359], [5.893, 4.411, 11.814], [0.085, 3.268, 6.064], [5.171, 8.046, 12.781], [6.158, 5.981, 11.359], [8.351, 9.051, 7.308], [9.152, 0.88, 7.893], [5.559, 10.349, 6.685], [7.256, 3.632, 12.064], [2.222, 1.175, 13.975], [2.138, 6.81, 7.327], [2.458, 2.805, 9.877], [9.348, 9.362, 9.639], [9.144, 8.58, 13.922], [4.914, 4.51, 13.084], [9.245, 4.48, 8.036], [2.243, 1.184, 7.718], [7.773, 6.522, 7.403], [0.029, 5.401, 10.493], [4.507, 9.415, 12.122], [9.147, 3.828, 6.527], [1.614, 5.299, 5.269], [9.426, 10.055, 13.315], [8.038, 7.598, 5.066], [1.598, 0.23, 5.316], [6.657, 4.666, 8.662], [1.607, 3.85, 6.074], [4.051, 5.562, 8.585], [10.165, 6.702, 6.432], [6.602, 9.758, 5.545], [8.052, 9.506, 10.635], [1.216, 6.734, 5.992], [0.286, 2.662, 15.403], [5.399, 0.145, 12.628], [5.212, 9.976, 9.409], [2.69, 1.112, 6.149], [6.477, 7.227, 12.292], [2.941, 5.451, 14.707], [1.47, 2.871, 11.155], [4.6, 9.011, 10.54], [1.783, 0.327, 12.669], [8.066, 5.465, 8.583], [5.013, 3.896, 10.542], [0.029, 3.68, 10.692], [8.619, 6.443, 6.03], [5.19, 9.317, 7.917], [2.451, 5.576, 8.34], [8.099, 9.102, 5.696], [5.525, 3.98, 21.117], [4.056, 7.48, 22.504], [2.76, 2.234, 22.879], [6.876, 7.487, 17.123], [5.202, 9.23, 22.93], [6.847, 5.788, 19.187], [5.499, 5.571, 15.425], [8.055, 3.982, 20.927], [4.265, 7.338, 17.09], [6.642, 5.73, 21.407], [1.391, 2.233, 21.404], [1.44, 0.443, 17.236], [9.156, 1.384, 17.401], [1.713, 7.167, 17.311], [1.393, 9.232, 21.402], [0.283, 5.641, 17.798], [10.454, 2.23, 22.931], [3.003, 0.545, 18.7], [4.053, 3.128, 15.07], [2.761, 9.235, 22.876], [2.759, 5.736, 22.878], [4.056, 0.48, 22.507], [8.03, 4.096, 18.828], [4.156, 2.175, 18.804], [3.042, 3.973, 18.821], [8.814, 0.701, 14.25], [6.712, 9.388, 15.245], [7.639, 8.073, 11.369], [5.255, 9.302, 16.804], [2.806, 7.482, 20.919], [1.583, 9.087, 19.144], [5.2, 5.73, 22.929], [4.158, 5.764, 19.093], [8.01, 5.733, 22.883], [6.68, 2.035, 15.28], [5.293, 2.351, 16.768], [0.275, 3.983, 21.117], [6.93, 9.146, 19.322], [0.276, 7.482, 21.116], [10.454, 9.232, 22.93], [9.306, 7.482, 22.509], [9.284, 9.338, 18.367], [1.571, 2.229, 19.211], [5.546, 5.691, 17.478], [9.629, 3.924, 17.621], [0.536, 8.938, 17.337], [4.054, 3.979, 22.507], [8.056, 0.482, 20.925], [1.385, 8.89, 15.534], [8.012, 2.234, 22.884], [8.057, 7.481, 20.925], [0.456, 2.318, 17.366], [9.349, 5.9, 19.139], [6.643, 2.232, 21.409], [6.354, 0.505, 17.474], [7.245, 2.274, 19.35], [1.606, 5.707, 19.33], [2.805, 0.482, 20.921], [5.528, 0.482, 21.117], [9.308, 0.48, 22.508], [0.277, 0.482, 21.113], [1.391, 5.733, 21.403], [3.096, 7.478, 18.844], [5.202, 2.231, 22.934], [6.644, 9.231, 21.407], [7.879, 0.421, 18.721], [5.53, 7.481, 21.116], [9.306, 3.981, 22.511], [8.011, 9.234, 22.882], [8.188, 7.586, 18.724], [2.803, 3.982, 20.923], [10.453, 5.732, 22.932], [8.522, 10.369, 11.943], [1.644, 4.075, 17.31], [7.409, 6.771, 13.55], [4.002, 0.675, 16.713], [2.611, 10.474, 15.463], [8.491, 3.128, 10.729], [6.716, 0.531, 14.029], [4.004, 9.051, 15.268], [8.7, 2.113, 15.569], [2.874, 7.428, 15.498], [6.785, 3.933, 17.299], [2.02, 3.221, 14.412], [9.622, 7.264, 16.914], [0.468, 9.956, 12.96], [4.317, 4.104, 17.294], [7.826, 7.776, 15.288], [2.926, 9.706, 12.381], [9.149, 7.136, 12.564]]}, "structure_after_r2SCAN": {"cell_angstrom": [10.5, 10.5, 28.0], "elements": "O O O O O O O O O Si O O Si Si O Si Si Si O O O O O O O Si O O O O O Si O O O O O O O O O O Si Si Si O Si O O O Si O O O Si Si O O Si Si Si O Si O Si Si O O Si O Si Si O Hf O O O O O O O Hf Hf O O O Hf Hf O Hf O O O Hf Hf O Hf O O O Hf O O O O O O Hf O O O O Hf O O Hf O Hf Hf O O O O Hf O Hf O O O O O Hf O Hf Hf O Hf Hf O Hf O Hf O O O O O O Mg Mg Sc O Mg Sc O Sc O O O Sc O Mg", "tags": "100100010010101110101101110110001101111000110010000000101110111110110000222121121221112121122211111112121211212221111122122112111222221221222122111111111111111111", "positions_angstrom": [[4.425, 3.018, 8.172], [7.977, 2.748, 6.693], [0.426, 9.484, 7.275], [0.039, 6.135, 11.889], [2.584, 2.646, 5.566], [4.185, 0.449, 6.027], [9.515, 9.741, 5.089], [1.359, 5.711, 9.582], [2.039, 4.202, 7.592], [7.746, 1.691, 7.889], [1.886, 3.61, 12.46], [6.371, 1.012, 7.432], [3.319, 1.958, 8.785], [0.568, 9.525, 5.649], [4.012, 9.388, 18.582], [5.074, 4.301, 8.969], [4.37, 4.781, 14.549], [9.56, 9.828, 8.063], [6.763, 10.151, 9.856], [1.297, 8.131, 5.152], [8.924, 5.771, 9.971], [4.24, 0.799, 9.453], [8.597, 4.931, 5.452], [1.21, 1.303, 11.42], [7.638, 2.258, 9.356], [5.879, 4.45, 11.783], [0.085, 3.268, 6.064], [5.125, 8.049, 12.747], [6.148, 6.008, 11.293], [8.351, 9.051, 7.308], [9.152, 0.88, 7.893], [5.559, 10.349, 6.685], [7.244, 3.676, 12.05], [2.175, 1.22, 13.927], [2.138, 6.81, 7.327], [2.453, 2.815, 9.859], [9.332, 9.37, 9.638], [9.073, 8.615, 13.886], [4.889, 4.596, 13.038], [9.245, 4.48, 8.036], [2.243, 1.184, 7.718], [7.773, 6.522, 7.403], [0.027, 5.411, 10.488], [4.463, 9.42, 12.094], [9.147, 3.828, 6.527], [1.614, 5.299, 5.269], [9.381, 10.086, 13.29], [8.038, 7.598, 5.066], [1.598, 0.23, 5.316], [6.657, 4.666, 8.662], [1.607, 3.85, 6.074], [4.051, 5.562, 8.585], [10.165, 6.702, 6.432], [6.602, 9.758, 5.545], [8.025, 9.534, 10.614], [1.216, 6.734, 5.992], [0.221, 2.717, 15.35], [5.362, 0.148, 12.58], [5.192, 9.986, 9.401], [2.69, 1.112, 6.149], [6.44, 7.249, 12.243], [2.894, 5.52, 14.646], [1.445, 2.887, 11.114], [4.568, 9.011, 10.515], [1.741, 0.354, 12.63], [8.066, 5.465, 8.583], [5.004, 3.894, 10.529], [0.009, 3.694, 10.66], [8.619, 6.443, 6.03], [5.19, 9.317, 7.917], [2.451, 5.576, 8.34], [8.099, 9.102, 5.696], [5.452, 4.048, 21.061], [3.983, 7.549, 22.448], [2.687, 2.302, 22.823], [6.782, 7.547, 17.074], [5.129, 9.299, 22.874], [6.762, 5.855, 19.136], [5.449, 5.635, 15.385], [7.982, 4.05, 20.871], [4.174, 7.408, 17.036], [6.569, 5.799, 21.351], [1.318, 2.302, 21.348], [1.357, 0.503, 17.19], [9.078, 1.438, 17.35], [1.622, 7.239, 17.26], [1.32, 9.301, 21.346], [0.192, 5.706, 17.745], [10.38, 2.299, 22.875], [2.924, 0.623, 18.648], [4.01, 3.205, 15.012], [2.688, 9.304, 22.82], [2.686, 5.805, 22.822], [3.982, 0.549, 22.451], [7.945, 4.165, 18.773], [4.071, 2.246, 18.752], [2.951, 4.047, 18.758], [8.769, 0.731, 14.228], [6.638, 9.434, 15.2], [7.603, 8.107, 11.347], [5.168, 9.362, 16.747], [2.733, 7.551, 20.863], [1.492, 9.152, 19.097], [5.127, 5.798, 22.873], [4.069, 5.836, 19.041], [7.937, 5.802, 22.827], [6.604, 2.063, 15.229], [5.212, 2.413, 16.706], [0.202, 4.051, 21.061], [6.85, 9.208, 19.263], [0.204, 7.551, 21.06], [10.381, 9.3, 22.874], [9.233, 7.55, 22.453], [9.185, 9.401, 18.293], [1.489, 2.303, 19.153], [5.455, 5.759, 17.436], [9.556, 3.978, 17.594], [0.444, 9.005, 17.29], [3.981, 4.048, 22.451], [7.983, 0.55, 20.869], [1.286, 8.951, 15.486], [7.939, 2.302, 22.828], [7.984, 7.549, 20.869], [0.373, 2.378, 17.308], [9.264, 5.968, 19.084], [6.57, 2.301, 21.353], [6.258, 0.564, 17.429], [7.165, 2.342, 19.288], [1.52, 5.771, 19.271], [2.732, 0.551, 20.865], [5.454, 0.551, 21.061], [9.235, 0.549, 22.452], [0.204, 0.55, 21.057], [1.318, 5.802, 21.347], [3.004, 7.548, 18.787], [5.129, 2.299, 22.878], [6.57, 9.3, 21.351], [7.788, 0.488, 18.662], [5.456, 7.549, 21.06], [9.232, 4.05, 22.455], [7.938, 9.303, 22.826], [8.097, 7.652, 18.668], [2.73, 4.051, 20.867], [10.38, 5.801, 22.876], [8.486, 10.409, 11.918], [1.56, 4.144, 17.24], [7.365, 6.783, 13.501], [3.916, 0.748, 16.654], [2.515, 10.526, 15.432], [8.482, 3.131, 10.73], [6.672, 0.557, 13.98], [3.914, 9.111, 15.215], [8.622, 2.168, 15.52], [2.775, 7.493, 15.441], [6.71, 4.007, 17.24], [1.976, 3.264, 14.365], [9.529, 7.315, 16.851], [0.423, 9.989, 12.936], [4.23, 4.17, 17.24], [7.735, 7.802, 15.241], [2.884, 9.734, 12.342], [9.119, 7.152, 12.528]]}, "run_times": ["melt and quench of 2 cells with the learned potential PET-MAD, 64 runs (162 atoms): 2,001 to 4,975 s each on 4 vCPUs (AMD EPYC, Intel Xeon).", "r²SCAN relaxation, 128 runs (162 atoms): 108 to 693 s each on 16 vCPUs (AMD EPYC, Intel Xeon).", "HSE06 single point, 4 runs (162 atoms): 415 to 692 s each on 16 vCPUs (AMD EPYC)."]}